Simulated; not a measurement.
{"material": "amorphous SiO₂/largely crystalline HfO₂ with an oxide layer of 75% Ho and 25% Ce", "family": "dipole layers between amorphous silica and largely crystalline hafnia", "design": {"dopant": "Ho", "codopant": "Ce", "share": 25}, "added_cations_1e14_per_cm2": {"Ce": 1.81, "Ho": 5.44}, "method": "Learned potentials made this structure. NEP89 quenched the two films, and PET-MAD relaxed them, and then, with every mass set to 25 u, melted the middle of the stack at 5000 K, held it at 3200 K for 4.5 ps, cooled it to 1400 K in 9 ps and then to 100 K, and relaxed it. r²SCAN in our DFT code at 500 eV (PAW, Γ point, dipole correction) then relaxed it for up to 12 steps, towards 0.12 eV/Å. Atoms tagged 0 stayed where the potentials put them, and those tagged 2 moved as one body. The undoped stacks' and crystalline oxides' values were calculated beforehand in our DFT code, with the same PAW files. A threshold shift is the vacuum step of a blank, which is the same stack with a layer of HfO₂, less this stack's. The learned potential is poor for open 4f shells, so it melted Y in place of Ho, and only the DFT relaxation tells the two apart. There Ho is trivalent, with its 4f electrons held in the core, so their levels are left out of the gap.", "check_against_measurements": "This method missed its check: for six elements, differences between mean shifts were 0.32 V off, where 0.25 was allowed and predicting no change gives 0.44. That supports a large change's direction, and not its size. The other quantities are unchecked. No measured shift was compared for Ce. No measured shift was compared for Ho.", "limits": "There is no silicon channel, gate metal or fixed charge, and the layer was put at the interface by hand. The potentials have no explicit long-range electrostatics. PET-MAD's energies favour large dipoles more than r²SCAN's do, so it probably exaggerates differences between layers. The slab's free faces can set its gap. The melt's height is fixed by an assumed volume for each oxide, which the added thickness mostly repeats.", "note": "This is one small glass. Its step scatters from glass to glass by 0.6 to 1.2 V, depending on the layer, so only the mean of many is a prediction. A state's shares are as our DFT code divides it among the atoms, and another division would give other shares.", "caution": "Some of these results are doubtful; see the notes after them.", "zero_of_the_shifts": "The blank only adds HfO₂ to HfO₂, which should shift nothing, yet its vacuum step lies 0.26 ± 0.05 V from that of the stack with no layer, for an unknown cause. So the zero of these shifts is unsure by about that much, and those from the blank were mostly more negative than the measured ones.", "threshold_shift_of_all_cells_V": {"mean": -0.411, "standard_error": 0.067, "cells": 126, "mean_from_the_stack_with_no_layer": -0.133}, "r2SCAN": {"vacuum_step_hafnia_less_silica_eV": -0.072, "slab_gap_eV": 1.023, "highest_filled_state_shares": {"Si": 0.0, "O": 0.95, "Hf": 0.04, "Ho": 0.0, "Ce": 0.0}, "lowest_empty_state_shares": {"Si": 0.0, "O": 0.04, "Hf": 0.0, "Ho": 0.0, "Ce": 0.95}, "threshold_shift_V": -1.711, "largest_force_left_eV_per_angstrom": 0.072, "dopants": {"Ce": {"effective_coordination_number": 4.97, "oxygen_bond_angstrom": 2.26, "share_of_its_oxygens_on_Si": 0.18, "share_of_its_oxygens_on_Hf": 0.82}, "Ho": {"effective_coordination_number": 5.23, "oxygen_bond_angstrom": 2.229, "share_of_its_oxygens_on_Si": 0.6, "share_of_its_oxygens_on_Hf": 0.48}}, "Si_O_Si_bridges": 41, "oxygens_on_one_Si": 14, "O_O_bonds": 0}, "structure_from_the_learned_potentials": {"cell_angstrom": [10.5, 10.5, 30.0], "elements": "Si Si Si O O Si O Si O O O O O Si O Si O Si O O O Si O O Si O O O O O Si Si Si O Si Si O Si O O O O Si O Si O O O O O Si Si O O O Si Si O O O Si O O Si O O O O O O O O O O Hf O Hf Hf Hf O O Hf O O O O O O Hf Hf O Hf Hf O O Hf Hf O O Hf Hf Hf O O O Hf O Hf O Hf Hf O O O O O Hf O O Hf O O O O O O O O O O Hf O O O O O Hf O O Hf O O O Hf Ho O O O O O O O Ho Ce Ho O Ce Ho O O O O O Ho Ho", "tags": "011111111000010101011101111100100011001111100111110000000001000010010111211122221121122112212122121221212111221211121122111121211211222121222221111111111111111111111", "positions_angstrom": [[6.223, 4.49, 6.854], [6.383, 4.318, 9.962], [8.52, 2.459, 10.786], [3.133, 2.079, 12.63], [6.44, 5.126, 15.334], [1.267, 5.657, 11.167], [1.042, 4.893, 9.754], [8.282, 9.239, 11.77], [0.579, 5.114, 12.545], [4.187, 0.811, 6.204], [7.568, 8.087, 6.305], [6.368, 3.982, 8.382], [7.666, 4.291, 6.106], [4.473, 5.812, 11.626], [9.73, 7.758, 7.786], [4.44, 1.134, 12.351], [4.166, 2.169, 8.398], [5.176, 8.922, 15.854], [9.373, 4.705, 8.041], [9.09, 1.952, 12.183], [4.086, 10.172, 12.99], [2.67, 9.376, 13.069], [4.89, 8.663, 6.659], [1.558, 10.02, 14.076], [5.363, 6.196, 14.754], [7.198, 5.71, 10.066], [7.668, 7.852, 11.243], [7.292, 10.373, 11.112], [3.679, 10.112, 8.497], [10.27, 10.38, 7.514], [7.508, 0.19, 9.522], [9.988, 9.17, 8.528], [6.169, 7.696, 7.114], [6.127, 0.39, 8.679], [6.602, 7.198, 10.209], [2.478, 2.404, 14.07], [9.416, 6.224, 5.757], [9.2, 7.764, 6.252], [9.601, 3.577, 10.386], [0.853, 2.251, 13.86], [2.843, 7.824, 13.275], [8.349, 9.482, 13.351], [0.874, 8.794, 10.781], [8.571, 9.499, 9.205], [10.389, 3.931, 9.053], [5.131, 7.129, 10.93], [8.427, 1.514, 9.476], [7.084, 3.195, 10.882], [0.821, 7.207, 10.997], [9.935, 9.401, 11.428], [9.216, 4.729, 6.41], [3.746, 9.859, 6.877], [6.428, 7.874, 8.738], [5.076, 3.48, 6.249], [2.205, 9.547, 6.336], [0.645, 10.102, 6.181], [0.906, 2.618, 6.511], [0.977, 9.071, 9.148], [0.717, 1.18, 5.709], [4.965, 4.553, 10.724], [3.995, 2.358, 6.778], [5.842, 6.102, 6.816], [2.51, 2.918, 6.385], [4.596, 0.791, 9.16], [4.55, 0.978, 10.734], [0.59, 2.769, 8.131], [10.373, 3.712, 5.834], [2.008, 9.604, 11.549], [10.183, 8.895, 5.486], [4.927, 5.787, 13.21], [5.697, 1.756, 13.101], [2.859, 5.672, 11.603], [9.775, 4.586, 22.692], [10.494, 3.372, 19.484], [10.002, 5.831, 16.645], [9.893, 8.94, 19.886], [1.026, 0.451, 22.985], [6.275, 8.36, 24.082], [2.771, 3.113, 24.084], [6.275, 9.833, 22.693], [9.934, 0.027, 15.797], [9.729, 1.778, 20.285], [6.274, 1.861, 22.5], [2.899, 5.659, 18.264], [4.529, 0.36, 20.839], [4.523, 1.816, 24.457], [1.025, 1.821, 24.458], [6.477, 8.627, 19.899], [9.476, 1.919, 16.625], [9.775, 3.115, 24.085], [2.776, 9.836, 22.699], [4.746, 9.669, 19.138], [6.272, 3.112, 24.084], [0.981, 1.978, 17.013], [1.025, 7.069, 24.458], [9.778, 8.364, 24.086], [2.923, 1.594, 20.186], [2.775, 1.864, 22.499], [4.76, 3.72, 17.441], [4.524, 0.45, 22.984], [4.522, 5.698, 22.978], [8.167, 9.684, 19.091], [6.278, 7.11, 22.495], [8.609, 1.92, 14.694], [8.021, 1.817, 24.456], [6.472, 1.841, 20.374], [4.005, 6.252, 15.624], [6.306, 6.747, 20.393], [8.026, 7.067, 24.451], [1.024, 5.703, 22.982], [3.132, 7.398, 17.303], [1.021, 4.264, 24.511], [8.072, 0.525, 20.887], [1.075, 0.897, 20.733], [5.954, 5.601, 18.742], [4.523, 4.258, 24.506], [9.598, 5.072, 19.795], [8.021, 5.888, 20.823], [9.781, 1.866, 22.501], [2.776, 8.362, 24.084], [4.746, 2.885, 20.332], [3.253, 0.437, 18.539], [2.607, 3.206, 19.053], [6.375, 0.494, 18.836], [8.023, 4.259, 24.507], [10.429, 6.45, 18.543], [9.777, 9.836, 22.698], [3.431, 8.121, 19.31], [7.427, 2.625, 16.865], [6.274, 4.583, 22.692], [4.208, 4.567, 19.321], [8.178, 8.572, 17.548], [4.526, 7.065, 24.451], [2.774, 7.113, 22.498], [9.785, 7.115, 22.498], [0.75, 5.853, 20.814], [8.024, 5.698, 22.98], [7.986, 3.079, 20.177], [2.772, 4.586, 22.696], [8.024, 0.448, 22.985], [4.527, 9.506, 24.509], [8.023, 9.508, 24.51], [1.027, 9.512, 24.514], [6.699, 4.43, 17.209], [9.746, 3.655, 13.656], [8.514, 5.016, 17.912], [2.695, 3.944, 14.534], [5.119, 8.411, 17.416], [10.012, 3.933, 15.847], [3.092, 1.635, 15.37], [1.461, 5.97, 16.138], [5.975, 7.733, 14.942], [1.826, 10.44, 16.375], [2.413, 3.631, 16.884], [8.277, 8.737, 15.487], [6.232, 10.122, 15.638], [1.074, 7.815, 19.886], [6.441, 1.672, 15.056], [9.242, 6.859, 15.218], [9.213, 0.928, 18.468], [1.547, 8.525, 17.532], [3.582, 9.074, 15.684], [4.589, 5.81, 20.88], [10.103, 0.422, 13.557], [2.234, 6.018, 14.108]]}, "structure_after_r2SCAN": {"cell_angstrom": [10.5, 10.5, 30.0], "elements": "Si Si Si O O Si O Si O O O O O Si O Si O Si O O O Si O O Si O O O O O Si Si Si O Si Si O Si O O O O Si O Si O O O O O Si Si O O O Si Si O O O Si O O Si O O O O O O O O O O Hf O Hf Hf Hf O O Hf O O O O O O Hf Hf O Hf Hf O O Hf Hf O O Hf Hf Hf O O O Hf O Hf O Hf Hf O O O O O Hf O O Hf O O O O O O O O O O Hf O O O O O Hf O O Hf O O O Hf Ho O O O O O O O Ho Ce Ho O Ce Ho O O O O O Ho Ho", "tags": "011111111000010101011101111100100011001111100111110000000001000010010111211122221121122112212122121221212111221211121122111121211211222121222221111111111111111111111", "positions_angstrom": [[6.223, 4.49, 6.854], [6.37, 4.299, 9.961], [8.514, 2.438, 10.76], [3.06, 1.946, 12.575], [6.359, 5.009, 15.282], [1.231, 5.636, 11.153], [1.04, 4.886, 9.728], [8.257, 9.22, 11.745], [0.558, 5.052, 12.52], [4.187, 0.811, 6.204], [7.568, 8.087, 6.305], [6.368, 3.982, 8.382], [7.666, 4.291, 6.106], [4.434, 5.773, 11.581], [9.73, 7.758, 7.786], [4.399, 1.045, 12.339], [4.166, 2.169, 8.398], [5.136, 8.797, 15.782], [9.373, 4.705, 8.041], [9.083, 1.89, 12.137], [4.075, 10.075, 12.974], [2.648, 9.286, 13.074], [4.89, 8.663, 6.659], [1.519, 9.958, 14.043], [5.299, 6.087, 14.696], [7.182, 5.691, 10.077], [7.642, 7.836, 11.224], [7.28, 10.367, 11.09], [3.679, 10.112, 8.497], [10.27, 10.38, 7.514], [7.506, 0.188, 9.509], [9.988, 9.17, 8.528], [6.169, 7.696, 7.114], [6.127, 0.39, 8.679], [6.577, 7.176, 10.202], [2.419, 2.307, 14.006], [9.416, 6.224, 5.757], [9.2, 7.764, 6.252], [9.592, 3.562, 10.373], [0.798, 2.176, 13.798], [2.788, 7.731, 13.287], [8.293, 9.451, 13.324], [0.852, 8.761, 10.778], [8.571, 9.499, 9.205], [10.389, 3.931, 9.053], [5.098, 7.096, 10.899], [8.416, 1.514, 9.435], [7.078, 3.175, 10.871], [0.749, 7.172, 10.974], [9.916, 9.379, 11.426], [9.216, 4.729, 6.41], [3.746, 9.859, 6.877], [6.428, 7.874, 8.738], [5.076, 3.48, 6.249], [2.205, 9.547, 6.336], [0.645, 10.102, 6.181], [0.906, 2.618, 6.511], [0.977, 9.071, 9.148], [0.717, 1.18, 5.709], [4.929, 4.521, 10.672], [3.995, 2.358, 6.778], [5.842, 6.102, 6.816], [2.51, 2.918, 6.385], [4.596, 0.791, 9.16], [4.541, 0.924, 10.728], [0.59, 2.769, 8.131], [10.373, 3.712, 5.834], [2.014, 9.519, 11.542], [10.183, 8.895, 5.486], [4.893, 5.691, 13.15], [5.635, 1.711, 13.076], [2.823, 5.659, 11.557], [9.675, 4.316, 22.589], [10.366, 3.115, 19.334], [9.901, 5.681, 16.544], [9.762, 8.708, 19.78], [0.926, 0.181, 22.882], [6.175, 8.089, 23.979], [2.671, 2.843, 23.981], [6.175, 9.563, 22.59], [9.85, -0.134, 15.721], [9.636, 1.527, 20.193], [6.174, 1.591, 22.396], [2.823, 5.473, 18.165], [4.416, 0.129, 20.733], [4.423, 1.546, 24.354], [0.924, 1.551, 24.354], [6.379, 8.395, 19.8], [9.412, 1.744, 16.58], [9.674, 2.845, 23.982], [2.676, 9.566, 22.596], [4.657, 9.471, 19.047], [6.171, 2.842, 23.981], [0.9, 1.813, 16.925], [0.925, 6.799, 24.355], [9.678, 8.094, 23.983], [2.824, 1.379, 20.078], [2.675, 1.593, 22.396], [4.64, 3.534, 17.32], [4.424, 0.179, 22.881], [4.422, 5.428, 22.875], [8.056, 9.452, 18.988], [6.178, 6.84, 22.392], [8.607, 1.788, 14.614], [7.92, 1.546, 24.353], [6.377, 1.614, 20.288], [3.929, 6.142, 15.548], [6.21, 6.522, 20.319], [7.925, 6.796, 24.348], [0.924, 5.432, 22.879], [3.06, 7.236, 17.234], [0.92, 3.993, 24.408], [7.97, 0.286, 20.777], [0.982, 0.661, 20.613], [5.873, 5.354, 18.676], [4.423, 3.987, 24.402], [9.47, 4.816, 19.667], [7.922, 5.647, 20.713], [9.68, 1.595, 22.398], [2.675, 8.092, 23.981], [4.651, 2.658, 20.215], [3.149, 0.232, 18.424], [2.509, 3.015, 18.956], [6.275, 0.28, 18.735], [7.923, 3.989, 24.404], [10.354, 6.222, 18.456], [9.677, 9.566, 22.595], [3.325, 7.934, 19.212], [7.347, 2.446, 16.772], [6.174, 4.313, 22.589], [4.113, 4.361, 19.24], [8.08, 8.337, 17.441], [4.426, 6.794, 24.348], [2.673, 6.843, 22.394], [9.685, 6.845, 22.395], [0.64, 5.582, 20.703], [7.923, 5.428, 22.877], [7.886, 2.85, 20.087], [2.671, 4.315, 22.593], [7.924, 0.178, 22.882], [4.427, 9.236, 24.406], [7.923, 9.238, 24.407], [0.927, 9.241, 24.411], [6.59, 4.239, 17.118], [9.715, 3.56, 13.609], [8.407, 4.838, 17.804], [2.681, 3.844, 14.444], [5.047, 8.23, 17.323], [9.912, 3.787, 15.772], [2.987, 1.547, 15.327], [1.362, 5.746, 16.041], [5.918, 7.616, 14.853], [1.775, 10.285, 16.32], [2.358, 3.46, 16.795], [8.255, 8.604, 15.408], [6.235, 9.969, 15.601], [0.955, 7.553, 19.843], [6.491, 1.472, 14.954], [9.195, 6.731, 15.099], [9.12, 0.691, 18.367], [1.464, 8.341, 17.379], [3.556, 9.028, 15.608], [4.482, 5.592, 20.781], [10.066, 0.342, 13.527], [2.169, 5.896, 14.064]]}, "notes_on_the_results": {"known_limit": "Where our DFT code holds a lanthanide's 4f shell in the core, it uses pslibrary's PAW files with an added f projector. That projector was set by agreement with VASP, so a repeat in VASP isn't wholly independent. "}, "run_times": ["melt and quench of 2 cells with the learned potential PET-MAD, 64 runs (165 atoms): 2,097 to 5,542 s each on 4 vCPUs (AMD EPYC, Intel Xeon).", "r²SCAN relaxation in our DFT code, 128 runs (165 atoms): 341 to 6,477 s each on 16 vCPUs (AMD EPYC, Intel Xeon).", "HSE06 single point in our DFT code, 4 runs (165 atoms): 601 to 777 s each on 16 vCPUs (AMD EPYC)."]}